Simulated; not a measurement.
{"formula": "Cs6H2Br3F", "space_group": "C2/m", "property": "band gap", "method": {"name": "HSE06, without phonons or spin–orbit coupling, but for the values that name the coupling", "program": "dft"}, "notes": ["Coordinates of k are in the reciprocal axes of the conventional cell."], "values": {"band_gap_eV": 4.24, "gap_type": "indirect", "valence_top_at": "zone-boundary point k = (0.5, 0.5, −0.5)", "conduction_bottom_at": "zone-boundary point k = (1, 0, −0.5)", "least_direct_gap_eV": 4.29, "least_direct_gap_at": "zone-boundary point k = (1, 0, −0.5)", "band_gap_with_spin_orbit_eV": 4.24}, "structure": {"cell": {"a": 20.683, "b": 4.686, "c": 9.525, "beta": 104.46}, "sites": [["Cs", "4i", 0.1518, 0, 0.598], ["Cs", "4i", 0.1759, 0, 0.0593], ["Cs", "4i", 0.4945, 0, 0.2824], ["H", "4i", 0.3366, 0, 0.1723], ["Br", "2a", 0, 0, 0], ["Br", "4i", 0.3299, 0, 0.6675], ["F", "2c", 0, 0, 0.5]], "relaxed_in": "r²SCAN+rVV10", "starting_structure": "a calculated one from the Alexandria database"}, "ground_state": {"method": "r²SCAN+rVV10", "program": "dft", "energy_above_hull_meV_per_atom": 48, "band_gap_eV": 3.5, "magnetic_order": "none"}, "notes_on_the_results": {"notes": ["Spin–orbit coupling doesn't change the gap in r²SCAN on this structure, and so is taken not to change HSE06's."], "on_the_method": {"known_error": "In our tests on ten ionic halides to which it gave 4 to 6 eV, HSE06 was 1.1 to 2.6 eV narrower than the measured band gap."}}, "run_times": {"this_property": ["HSE06 single point with band energies (12 atoms, 15 k-points, bands at 8 k-points): 17 s on 16 vCPUs (Intel Xeon).", "r²SCAN single point, 2 runs (12 atoms): 11 s (24 k-points) and 28 s (96 k-points) on 4 vCPUs (Intel Xeon).", "r²SCAN single point with band energies, 2 runs (12 atoms, 24 k-points): 11 s (bands at 39 k-points) and 15 s (bands at 75 k-points) on 16 vCPUs (Intel Xeon).", "r²SCAN single point with band energies (12 atoms, 24 k-points, bands at 11 k-points): 20 s on 4 vCPUs (Intel Xeon).", "r²SCAN+SOC single point with band energies (12 atoms, 24 k-points, with a search for the band edges over many further k-points): 17 s on 16 vCPUs (Intel Xeon).", "Together these used 20 vCPU-minutes.", "Of these, the runs added for a study of the band edges with spin–orbit coupling (methods run: r²SCAN, r²SCAN+SOC) used 15 vCPU-minutes.", "A calculation may also rest on runs that weren't added for it."]}}